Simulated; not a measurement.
{"formula": "Ti4Cu2O", "space_group": "Fd-3m", "property": "a calculation that gave no result", "of": {"calculation": "magnetocrystalline anisotropy", "settings": {"functional": "r2SCAN", "self-consistent": false}}, "method": {"name": "magnetocrystalline anisotropy, for the crystal as relaxed in r²SCAN", "program": "dft"}, "notes": ["The remaining notes are on the crystal's structure and ground state.", "r²SCAN can give a metal moments that are too large, or that the real one lacks, and can choose the wrong order."], "caution": "The crystal's structure or ground state is in some doubt; see the notes after the results.", "structure": {"origin_choice": 2, "cell": {"a": 11.391}, "sites": [["Ti", "16c", 0, 0, 0], ["Ti", "48f", 0.4417, 0.125, 0.125], ["Cu", "32e", 0.2089, 0.2089, 0.2089], ["O", "16d", 0.5, 0.5, 0.5]], "relaxed_in": "r²SCAN", "starting_structure": "a measured one from the Crystallography Open Database"}, "ground_state": {"method": "r²SCAN", "program": "dft", "energy_above_hull_meV_per_atom": 0, "magnetic_order": "ferromagnetic", "kind_of_order_is_decided_in_this_method": false}, "notes_on_the_results": {"notes": ["No orbital moments are given, since the spins' response to spin–orbit coupling could not be solved. By its cubic symmetry the crystal has no anisotropy of second order.", "The remaining notes are on the crystal's structure and ground state.", "The magnetic order is undecided, since the lowest states are too close to rank with confidence."]}, "run_times": {"this_calculation": ["r²SCAN single point with force-theorem magnetic anisotropy, stopped by an error (28 atoms, 5×5×5 k-mesh, spin-polarised): 56 s on 16 vCPUs (Intel Xeon)."]}}